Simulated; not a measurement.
{"formula": "Ba3LaHf2O9", "space_group": "P-3m1", "property": "magnetocrystalline anisotropy and orbital moments", "method": {"name": "r²SCAN with spin–orbit coupling, by second variation with a local stand-in for r²SCAN's exchange–correlation kernel in the spins' response", "program": "dft", "known_error": "On 20 ferromagnetic metals in our tests, given their measured structures and orders, it had the measured easy direction for 15 and the anisotropy constant within a factor of two for 10, but another order can reverse its sign."}, "notes": ["These values belong to the calculated collinear order, which may well not be the real one, and another order would have others.", "The finest k-mesh has 1,152 points, with 138 empty bands and a smearing of 0.1 eV.", "An element's sites are numbered as they come in the structure.", "The remaining notes are on the crystal's structure and ground state.", "r²SCAN can give a metal moments that are too large, or that the real one lacks, and can choose the wrong order."], "caution": "The crystal's structure or ground state is in some doubt; see the notes after the results.", "values": {"anisotropy_constant_MJ_per_m3": null}, "structure": {"cell": {"a": 6.093, "c": 7.581}, "sites": [["Ba", "1a", 0, 0, 0], ["Ba", "2d", "1/3", "2/3", 0.3228], ["La", "1b", 0, 0, 0.5], ["Hf", "2d", "1/3", "2/3", 0.8437], ["O", "3e", 0.5, 0, 0], ["O", "6i", 0.1761, 0.8239, 0.6871]], "relaxed_in": "r²SCAN", "starting_structure": "a calculated one from the Alexandria database"}, "ground_state": {"method": "r²SCAN", "program": "dft", "energy_above_hull_meV_per_atom": 118, "magnetic_order": "ferromagnetic"}, "notes_on_the_results": {"notes": ["None of the figures below is given as a value, since it is an oxide or a halide that comes out as a metal, which is often false and then spoils the anisotropy.", "Spin–orbit coupling is added to the collinear state by second variation. In r²SCAN the spin moments within atomic spheres are O1 0.09, O2 0.12 μB.", "The spins come out lying in the plane at right angles to c. Along c they cost 0.0109 meV per magnetic atom more, so K = −0.064 MJ/m³, to within about 0.181 from the k-points and their smearing.", "Orbital moments within atomic spheres, in second variation, with the spins along c and then along a, and positive where parallel to the atom's spin: La 0.002 and 0.005; O1 0.004 and 0.005 μB.", "The remaining notes are on the crystal's structure and ground state.", "The ground state's Fermi level lies about 0.2 eV below a gap of about 4.4 eV, with 1 hole between them for every 15 atoms. The crystal's carriers and moments are those of holes in its anions' p bands. A functional without exact exchange spreads such holes too far, and so can a hybrid on the same symmetric structure. A real crystal would probably trap them, on single anions or in bonds between two, and not be a magnetic metal."]}, "run_times": {"this_property": ["r²SCAN single point with force-theorem magnetic anisotropy, 2 runs (15 atoms, 144 k-points, spin-polarised): 37 s and 2.5 min (1,152-point k-mesh for the non-self-consistent bands) on 16 vCPUs.", "pymatgen, Ewald sums of magnetic dipoles: 2 s on 4 vCPUs (AMD EPYC).", "Together these used 50 vCPU-minutes."]}}